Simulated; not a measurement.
{"formula": "Cu2HgCl4", "space_group": "P-42m", "property": "spin–orbit splittings at the band edges", "method": {"name": "r²SCAN with spin–orbit coupling", "program": "dft", "known_error": "In our tests on 11 semiconductors with no atom heavier than tellurium, r²SCAN's split-off energies were typically 5% under the measured ones (in Carrier and Wei, arXiv:cond-mat/0403409), while its gaps are usually too narrow, and its spin splittings have had only one test against measurement (Sakano et al., arXiv:1205.3005)."}, "notes": ["The bands, and so the gap, were made self-consistent with spin–orbit coupling, with no atom moved.", "The remaining notes are on the crystal's structure and ground state.", "r²SCAN binds monovalent Cu in halides too weakly against divalent Cu and the metal, by 0.3 to 0.5 eV for each Cu atom in our tests against measurement. So it makes the real CuCl, CuBr and CuI unstable, and halides with less Cu too stable.", "r²SCAN puts Cu's and Ag's filled d levels too high, so such a compound's gap is typically 1 to 2 eV too narrow, and can close."], "caution": "Some of these results are doubtful; see the notes after them.", "values": {"r²SCAN_gap_without_the_coupling_eV": 0.32, "r²SCAN_gap_with_the_coupling_eV": 0.28, "valence_top_at": "Γ", "conduction_bottom_at": "Γ", "valence_spin_splitting_meV": 0, "valence_spin_splitting_coefficient_α_eV_Å": 0.12, "conduction_spin_splitting_meV": 0, "conduction_spin_splitting_coefficient_α_eV_Å": 0.15}, "structure": {"cell": {"a": 5.304, "c": 6.002}, "sites": [["Cu", "2e", 0.5, 0, 0], ["Hg", "1b", 0.5, 0.5, 0.5], ["Cl", "4n", 0.2394, 0.2394, 0.2242]], "relaxed_in": "r²SCAN", "starting_structure": "a calculated one from the Open Quantum Materials Database"}, "ground_state": {"method": "r²SCAN", "program": "dft", "energy_above_hull_meV_per_atom": 69, "magnetic_order": "none"}, "notes_on_the_results": {"notes": ["r²SCAN's gap with the coupling, 0.28 eV, is well under HSE06's with spin–orbit coupling, 1.45, which can make the spin splittings many times too large.", "Without the coupling, the valence edge at Γ has three levels within 196 meV. With it, the second pair of levels there lies 80 meV lower than the first, and the third 245 meV lower. The closest fit to one threefold level has a split-off energy of 102 meV, with the reverse of the coupling's sign in p orbitals. That doesn't count as a value, since unrelated levels can fit an energy so far under their spread by chance.", "Without the coupling, the conduction edge isn't a threefold level that lies clear of the other bands, so it gets no split-off energy.", "Spins at the valence edge: the band's two branches lie within 1 meV of each other. Near Γ they part by 2αk, with a linear coefficient α of 0.12 eV Å across [0 0 1] and next to nothing along it. The two branches carry next to no spin. What they have is about 4% of a full spin, and its share on one axis, 50%, doesn't count.", "Spins at the conduction edge: the band's two branches lie within 1 meV of each other. Near Γ they part by 2αk, with a linear coefficient α of 0.15 eV Å across [0 0 1] and next to nothing along it. The spins turn the opposite way to k as k goes round the point, in Dresselhaus's pattern. Their component along any one axis makes up at most 50% of their squared length, with each direction of k weighted by its splitting squared. Rashba's pattern makes up 0% of the spins' squared length, with the same weights."]}, "run_times": {"this_property": ["r²SCAN+SOC single point with band energies (7 atoms, 5×5×5 k-mesh, with a search for the band edges over many further k-points): 10 s on 16 vCPUs (AMD EPYC)."]}}